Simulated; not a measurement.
{"formula": "KB21H18", "space_group": "C2", "property": "relaxed structure and formation energy", "method": {"name": "r²SCAN", "program": "dft", "known_error": "On compounds other than oxides and halides in our tests, it missed measured formation enthalpies by 0.06 eV per atom and volumes by 1.6% on average. Its competing phases and elements may have used one too. Put on one zero, their energies agreed within 0.13 meV per atom in nine of ten, but about one magnetic run in fifty ended in another state."}, "notes": ["The hull is built from a list of measured and predicted phases of these elements, in the same method. Most of those were relaxed by a learned potential and then loosely by DFT, which in a few left the potential's cell as it was.", "The formation energy leaves out zero-point energy, which matters with so much hydrogen.", "A label such as K1 counts that element's sites, in the structure's order.", "The formation energy is relative to bcc K, α-rhombohedral B and H₂ molecules.", "Our list of phases has no other structure of this formula, so none was compared.", "The gap in r²SCAN is typically 20 to 30% too narrow, by our tests."], "structure": {"cell": {"a": 12.555, "b": 7.132, "c": 16.903, "beta": 95.56}, "sites": [["K", "2a", 0, -0.03, 0], ["K", "2b", 0, 0.2034, 0.5], ["B", "4c", 0.0197, 0.7564, 0.7096], ["B", "4c", 0.0359, 0.7834, 0.6093], ["B", "4c", 0.0477, 0.5541, 0.6532], ["B", "4c", 0.0717, 0.6978, 0.8393], ["B", "4c", 0.0984, 0.9474, 0.6796], ["B", "4c", 0.1187, 0.5752, 0.75], ["B", "4c", 0.1231, 0.465, 0.8456], ["B", "4c", 0.1332, 0.6286, 0.5805], ["B", "4c", 0.1513, 0.8218, 0.7663], ["B", "4c", 0.1606, 0.6372, 0.9205], ["B", "4c", 0.1632, 0.0997, 0.1755], ["B", "4c", 0.164, 0.8659, 0.5963], ["B", "4c", 0.1764, 0.8574, 0.8714], ["B", "4c", 0.1863, 0.494, 0.6608], ["B", "4c", 0.2087, 0.3362, 0.1821], ["B", "4c", 0.2104, 0.218, 0.0921], ["B", "4c", 0.2363, 0.4323, 0.791], ["B", "4c", 0.2382, 0.8984, 0.6876], ["B", "4c", 0.2402, 0.1916, 0.3678], ["B", "4c", 0.2425, 0.9818, 0.108], ["B", "4c", 0.2478, 0.1609, 0.2632], ["H", "4c", 0.0192, 0.4369, 0.3597], ["H", "4c", 0.018, 0.7298, 0.15], ["H", "4c", 0.0425, 0.8267, 0.4316], ["H", "4c", 0.0656, 0.7806, 0.2692], ["H", "4c", 0.067, 0.1039, 0.6845], ["H", "4c", 0.0658, 0.3371, 0.8565], ["H", "4c", 0.071, 0.0657, 0.1788], ["H", "4c", 0.1246, 0.629, 0.983], ["H", "4c", 0.1292, 0.5558, 0.5168], ["H", "4c", 0.1576, 0.005, 0.9], ["H", "4c", 0.1495, 0.2735, 0.0388], ["H", "4c", 0.1489, 0.4618, 0.1866], ["H", "4c", 0.1575, 0.1683, 0.3954], ["H", "4c", 0.1835, 0.9703, 0.5445], ["H", "4c", 0.2057, 0.8576, 0.0672], ["H", "4c", 0.1979, 0.5192, 0.3059], ["H", "4c", 0.2153, 0.3404, 0.6489], ["H", "4c", 0.2415, 0.7826, 0.2313]], "relaxed_in": "r²SCAN", "before_relaxation": {"source": "a measured one from the Crystallography Open Database", "space_group": "C2", "cell": {"a": 12.486, "b": 7.106, "c": 16.944, "beta": 93.81}, "sites": [["K", "2a", 0, 0, 0], ["K", "2b", 0, 0.2029, 0.5], ["B", "4c", 0.0171, 0.7515, 0.7101], ["B", "4c", 0.0349, 0.7743, 0.6095], ["B", "4c", 0.0481, 0.5453, 0.6555], ["B", "4c", 0.0691, 0.7002, 0.8409], ["B", "4c", 0.0954, 0.944, 0.6776], ["B", "4c", 0.1185, 0.573, 0.7512], ["B", "4c", 0.1221, 0.4664, 0.848], ["B", "4c", 0.1345, 0.6188, 0.5806], ["B", "4c", 0.1493, 0.8219, 0.7646], ["B", "4c", 0.1588, 0.6444, 0.9206], ["B", "4c", 0.1631, 0.1043, 0.1784], ["B", "4c", 0.1638, 0.8598, 0.5938], ["B", "4c", 0.1734, 0.8642, 0.8692], ["B", "4c", 0.1884, 0.4884, 0.6606], ["B", "4c", 0.2095, 0.3414, 0.1858], ["B", "4c", 0.212, 0.227, 0.095], ["B", "4c", 0.2373, 0.4311, 0.792], ["B", "4c", 0.2371, 0.8984, 0.6834], ["B", "4c", 0.2391, 0.1879, 0.3701], ["B", "4c", 0.2426, 0.9873, 0.108], ["B", "4c", 0.2477, 0.161, 0.2651], ["H", "4c", 0.0108, 0.4348, 0.3553], ["H", "4c", 0.0109, 0.7338, 0.1463], ["H", "4c", 0.0329, 0.8148, 0.425], ["H", "4c", 0.057, 0.7618, 0.2672], ["H", "4c", 0.0698, 0.0788, 0.6795], ["H", "4c", 0.0712, 0.3448, 0.8598], ["H", "4c", 0.0742, 0.0728, 0.1807], ["H", "4c", 0.1203, 0.6368, 0.9808], ["H", "4c", 0.1305, 0.5538, 0.5239], ["H", "4c", 0.1544, 0.0068, 0.8958], ["H", "4c", 0.1539, 0.2738, 0.0489], ["H", "4c", 0.1583, 0.4608, 0.1913], ["H", "4c", 0.165, 0.1668, 0.3981], ["H", "4c", 0.1794, 0.9508, 0.5438], ["H", "4c", 0.2058, 0.8798, 0.0731], ["H", "4c", 0.2065, 0.5038, 0.3108], ["H", "4c", 0.2172, 0.3428, 0.6526], ["H", "4c", 0.2438, 0.7938, 0.2308]]}}, "values": {"formation_energy_eV_per_atom": -0.202, "energy_above_hull_meV_per_atom": 0, "cohesive_energy_eV_per_atom": 4.52, "band_gap_eV": 4.67, "gap_is_direct": true, "least_direct_gap_eV": 4.67, "density_g_per_cm3": 1.25, "volume_Å3_per_atom": 9.41, "magnetic_order": "none", "dimensions_of_bonding": 3, "is_polar": true, "nearest_neighbours_Å": {"B–H": 1.17, "B–B": 1.74, "K–H": 2.74}, "neighbours": {"K1": "12 H at 2.74 to 3.14 Å", "K2": "12 H at 2.79 to 3.23 Å", "B1, B2, B3, B4, B5, B7, B8, B10, B11, B12, B13, B14, B15, B16, B17, B18, B19 and B20": "1 H at 1.17 to 1.19 Å and 5 B at 1.74 to 1.89 Å", "B6, B9 and B21": "8 B at 1.79 to 1.89 Å", "H1, H2, H3, H5, H7, H8, H9 and H11": "1 B at 1.18 to 1.19 Å and 1 K at 2.90 to 3.23 Å", "H4, H6, H12, H16, H17 and H18": "1 B at 1.17 to 1.19 Å", "H10, H13, H14 and H15": "1 B at 1.19 Å and 1 K at 2.74 to 2.88 Å"}, "shortest_distances_of_other_pairs_Å": {"K–B": 3.35}, "lowest_mixture_of_other_formulas": [{"formula": "B14H16", "space_group": "C2/c", "share_of_atoms": 0.562, "formation_energy_eV_per_atom": -0.108, "structure_is_by_analogy": true}, {"formula": "K2B12H12", "space_group": "Fm-3", "share_of_atoms": 0.325, "formation_energy_eV_per_atom": -0.409, "structure_is_from": "the Materials Project"}, {"formula": "B", "share_of_atoms": 0.113}], "energy_above_that_mixture_meV_per_atom": -8}, "measured": ["Measured at an unlisted temperature: a = 12.486 Å, b = 7.106 Å, c = 16.944 Å and β = 93.81° (Bernhardt et al., Angewandte Chemie (Edition international) 46, 2927, 2007; COD 1528352). The relaxed volume is 0.4% larger. In the measured cell, the relaxed fractional coordinates put every atom within 0.22 Å of its measured place.", "Measured: volume 9.38 Å³/atom (diffraction)."], "notes_on_the_results": {"notes": ["DFT reaches this structure both by itself and after a learned potential has taken the relaxation's first steps. No distortion of lower symmetry was looked for, except any that an order of spins or orbitals brings, so the crystal may be unstable against one.", "The relaxed crystal is itself among the listed phases, one from the Materials Project, and the Materials Project or the COD lists a sample in its space group.", "No moments survive from a start with parallel spins.", "The band gap is direct, at a point near k = (0.47, 0.12, 0.27). The valence bands are as high at a point near k = (0.3, 0.14, −0.39), to within 0.01 eV. The conduction bands are as low at the zone-boundary point k = (1, 0, 0), to within 0.01 eV. Here k is in the reciprocal axes of the conventional cell."]}, "run_times": {"relaxation_and_ground_state": ["The learned potential PET-MAD, first guess at the structure, which DFT may not use (80 atoms): 51 s on 4 vCPUs (AMD EPYC).", "r²SCAN single point, 2 runs (80 atoms, 16 k-points, spin-polarised): 25 to 27 s each on 16 vCPUs (AMD EPYC).", "r²SCAN relaxation, 4 runs (80 atoms): from 12 s (9 k-points, 2 steps) to 36 s (16 k-points, 8 steps) on 16 vCPUs (AMD EPYC), summing to 1.7 min.", "r²SCAN single point with band energies, 2 runs (80 atoms, 15 k-points): 32 s (bands at 34 k-points) and 37 s (bands at 41 k-points) on 16 vCPUs (AMD EPYC).", "Together these used 63 vCPU-minutes."]}}